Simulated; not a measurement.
{"formula": "Li3SbO3", "space_group": "I-43m", "property": "elastic stiffness", "method": {"name": "r²SCAN, from the stresses under strains of about 1% with the atoms relaxed, at 0 K", "program": "dft", "known_error": "In our tests of r²SCAN on semiconductors and insulators without moments, the bulk modulus was typically 6% from the measured one (167 crystals), and the shear modulus 4%, mostly too high (57)."}, "notes": ["The constants are the independent ones, in Voigt's notation.", "The first three moduli are a polycrystal's, as Hill's means of Reuss's and Voigt's bounds, and they give the sound speeds and the Debye temperature. The hydrostatic bulk modulus is a single crystal's, in the limit of zero pressure. The minimum conductivity is Cahill's estimate of what vibrations alone would carry in the same solid fully disordered, at high temperature, and isn't the crystal's.", "An elastically stable crystal can still have unstable vibrations.", "The values leave out spin–orbit coupling.", "The remaining notes are on the crystal's structure and ground state.", "The gap in r²SCAN is typically 20 to 30% too narrow, by our tests.", "With spin–orbit coupling a gap in r²SCAN is usually too narrow, so it needn't be nearer the real one than the gap without."], "structure": {"cell": {"a": 8.576}, "sites": [["Li", "24g", 0.1226, 0.1226, 0.4118], ["Sb", "8c", 0.3594, 0.3594, 0.3594], ["O", "24g", 0.1289, 0.1289, 0.6332]], "relaxed_in": "r²SCAN", "starting_structure": "a calculated one from the Materials Project"}, "values": {"bulk_modulus_GPa": 58.9, "shear_modulus_GPa": 50.7, "young_modulus_GPa": 118, "poisson_ratio": 0.17, "elastically_stable": true, "elastic_constants_GPa": {"C11": 117, "C12": 29.7, "C44": 55.9}, "density_g_per_cm3": 4.01, "hydrostatic_bulk_modulus_GPa": 58.9, "bulk_modulus_bounds_GPa": [58.9, 58.9], "shear_modulus_bounds_GPa": [50.3, 51.1], "universal_anisotropy_index": 0.07, "bulk_over_shear_modulus": 1.16, "young_moduli_along_x_y_z_GPa": [105, 105, 105], "linear_compressibilities_along_x_y_z_per_TPa": [5.66, 5.66, 5.66], "longitudinal_sound_speed_km_per_s": 5.61, "transverse_sound_speed_km_per_s": 3.55, "mean_sound_speed_km_per_s": 3.91, "debye_temperature_K": 519, "minimum_lattice_thermal_conductivity_W_per_m_K": 1.4}, "ground_state": {"method": "r²SCAN", "program": "dft", "energy_above_hull_meV_per_atom": 34, "magnetic_order": "none"}, "run_times": {"this_property": ["r²SCAN relaxation in a fixed cell for the elastic constants, 3 runs (28 atoms, 4×4×4 k-mesh): from 8 s (3 steps) to 64 s (5 steps) on 16 vCPUs, summing to 83 s."]}}